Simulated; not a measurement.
{"formula": "Cs4PbGe3Br12", "space_group": "Im-3m", "property": "electric field gradients and quadrupole couplings", "method": {"name": "r²SCAN+rVV10", "program": "dft", "known_error": "In our tests on 74 crystals, 83 quadrupole couplings of various elements lay typically 10% from the measured ones, and within 25% four times in five, though small ones can be far off."}, "notes": ["The gradients are for atoms at rest. Vzz is the tensor's principal value of largest size. A coupling is the size of eQVzz/h, for the isotope's tabulated quadrupole moment Q (Stone, IAEA, INDC(NDS)-0833, 2021). A site's number counts its element's sites in the structure's order.", "Spin–orbit coupling is left out, which can move the gradients at and beside Pb. In our tests it moved some heavy elements' by next to nothing, and Bi's in Bi₂Se₃ by over half.", "The remaining notes are on the crystal's structure and ground state.", "The ground state's two gaps alone don't show whether spin–orbit coupling has inverted the bands.", "Without spin–orbit coupling, the gap in r²SCAN+rVV10 of a compound of Pb, Bi or Po can be far wider than the real one, as it is in PbTe and Bi₂Te₃.", "With spin–orbit coupling a gap in r²SCAN+rVV10 is usually too narrow, unless the bands are inverted, so it needn't be nearer the real one than the gap without."], "values": {"sites": {"Cs": {"Vzz_1e21_V_per_m2": 1.19, "asymmetry": 0.0, "isotope": "133Cs", "quadrupole_coupling_size_MHz": 0.099, "highest_NQR_line_MHz": 0.021}, "Pb": {"Vzz_1e21_V_per_m2": 0.0}, "Ge": {"Vzz_1e21_V_per_m2": -1.95, "asymmetry": 0.0, "isotope": "73Ge", "quadrupole_coupling_size_MHz": 9.24, "highest_NQR_line_MHz": 1.54}, "Br1": {"Vzz_1e21_V_per_m2": 29.7, "asymmetry": 0.0, "Vzz_axis": "along ⟨100⟩ (towards a neighbouring Ge)", "isotope": "79Br", "quadrupole_coupling_size_MHz": 222, "highest_NQR_line_MHz": 111}, "Br2": {"Vzz_1e21_V_per_m2": 24.2, "asymmetry": 0.0, "Vzz_axis": "along ⟨100⟩ (along its bonds to Ge and Pb)", "isotope": "79Br", "quadrupole_coupling_size_MHz": 180, "highest_NQR_line_MHz": 90.2}}}, "structure": {"cell": {"a": 11.187}, "sites": [["Cs", "8c", 0.25, 0.25, 0.25], ["Pb", "2a", 0, 0, 0], ["Ge", "6b", 0, 0.5, 0.5], ["Br", "12d", 0.25, 0, 0.5], ["Br", "12e", 0.2595, 0, 0]], "relaxed_in": "r²SCAN+rVV10", "starting_structure": "a calculated one from the Alexandria database"}, "ground_state": {"method": "r²SCAN+rVV10", "program": "dft", "energy_above_hull_meV_per_atom": 22, "magnetic_order": "none"}, "notes_on_the_results": {"notes": ["By Löwdin's projections, Br1's p orbital along the axis of Vzz holds 1.58 electrons, and the two across it 1.88 each on average; Br2's p orbital along the axis of Vzz holds 1.60 electrons, and the two across it 1.87 each on average. These counts move charge from anions to cations, so they compare only between sites with like neighbours, and to about 0.03 electron. In our tests such counts followed large changes of a gradient, but not always those of about 10%."]}, "run_times": {"this_property": ["r²SCAN+rVV10 single point with electric field gradients (20 atoms, 4×4×4 k-mesh): 41 s on 4 vCPUs (Intel Xeon).", "r²SCAN+rVV10 single point (20 atoms, 4×4×4 k-mesh): 59 s on 4 vCPUs (Intel Xeon).", "Together these used 6.7 vCPU-minutes."]}}